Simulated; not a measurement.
{"material": "amorphous Al₀.₅Hf₀.₅O₁.₀₇N₀.₄₆ on 4H-SiC", "family": "amorphous insulators on GaN and silicon carbide", "design": {"channel": "4H-SiC", "host": "Hf", "guest": "Al", "share": 0.5, "nitrogen": 0.3}, "what": "one cell of amorphous Al₀.₅Hf₀.₅O₁.₀₇N₀.₄₆", "formula": "Al22Hf22N20O47", "method": "Quenched from the melt with the learned potential PET-MAD, which also gave the vibrations, and relaxed with its cell in r²SCAN (our DFT code). The gap with vibrations is from one snapshot, so its difference from the gap at rest is noisy. A gap is at Γ. It passes over one filled level for every 20 anions, and up to as many empty ones that are spread over fewer than ten atoms. The optical permittivity is from r²SCAN in VASP.", "check_against_measurements": {"summary": "Barriers for holes were compared with 18 photoemission values from three groups, mostly of simple oxides on GaN. A change of insulator within one group's values was 0.63 eV off, against 1.03 eV for predicting no change, but among the metal oxides alone it was hardly better than predicting no change. Barriers for electrons failed the same check (1.6 eV off, no better than no change), and oxynitrides, the interface's own dipole and the other properties are unchecked.", "properties": {"barrier for holes": {"bar": "missed, with an error in a change of 0.63 eV, where 0.5 was allowed and predicting no change gives 1.03", "least_change_taken_as_resolved": "0.65 eV"}}, "failed": {"barrier for electrons": "an error in a change of 1.63 eV, against a bar of 0.50 and 1.60 for predicting no change"}}, "known_limit": "Against 12 measured cases on GaN and SiC, ten of this method's conduction edges were within about 0.8 eV, as often high as low. MgO's was about 3 eV too low, and that of an oxide of Al and Ti 1.5 eV too high. So a change in the barrier for electrons between insulators was no better than predicting none.", "caveats": ["By our own rule, a cell is partly crystallised if its cations' strongest Bragg peak is over half a perfect crystal's. Glassy ones have 0.15 to 0.4 of it, and some lie between.", "The hybrid's gaps of these glasses can miss those of real films by about 2 eV either way. Silica's is 9.9 eV against a measured 8.9 (Afanas'ev and Stesmans, 2000), and MgO's barriers on GaN are 2.3 eV for holes and 0.1 for electrons, against a measured 1.2 and 2.8 (Supardan and colleagues, 2019)."], "quench_ps": 13.8, "partly_crystallised": false, "density_g_cm3": 6.677, "optical_permittivity_zz": 4.137, "gap_ev": {"r2scan": 3.561, "hse06": 4.394, "dielectric_dependent_pbe0": 5.065, "dielectric_dependent_pbe0_with_vibrations": 4.867}, "cations": {"Al": {"anions_around": 4.364, "median_bond_angstrom": 1.829}, "Hf": {"anions_around": 6.227, "median_bond_angstrom": 2.151}}, "largest_force_left_ev_angstrom": 0.064, "structure_from_learned_potential": {"lattice_angstrom": [[11.141, 0.0, 0.0], [0.0, 11.141, 0.0], [0.0, 0.0, 11.141]], "sites_fractional": [["Al", 0.0028, 0.2847, 0.3802], ["O", 0.897, 0.7932, 0.6376], ["Hf", 0.7841, 0.6559, 0.6832], ["O", 0.7392, 0.0066, 0.1188], ["Hf", 0.7171, 0.5644, 0.2247], ["Al", 0.3375, 0.436, 0.5462], ["Al", 0.2991, 0.0453, 0.034], ["N", 0.6563, 0.5449, 0.0465], ["O", 0.1068, 0.3401, 0.1363], ["N", 0.2232, 0.413, 0.8871], ["O", 0.3892, 0.7766, 0.7002], ["Hf", 0.4392, 0.1662, 0.2039], ["Hf", 0.7161, 0.2466, 0.3058], ["O", 0.8563, 0.5183, 0.5819], ["O", 0.4038, 0.772, 0.1939], ["N", 0.254, 0.5825, 0.1536], ["N", 0.3233, 0.5531, 0.6606], ["Hf", 0.7833, 0.9095, 0.2634], ["O", 0.976, 0.2503, 0.5424], ["Al", 0.8203, 0.5187, 0.0017], ["O", 0.9198, 0.8813, 0.3852], ["N", 0.1501, 0.7065, 0.778], ["Al", 0.9661, 0.6997, 0.1395], ["Al", 0.4019, 0.6685, 0.3416], ["N", 0.3317, 0.5117, 0.3982], ["O", 0.7923, 0.5806, 0.8516], ["O", 0.4345, 0.4522, 0.0225], ["O", 0.8862, 0.8353, 0.1258], ["O", 0.5847, 0.9025, 0.304], ["O", 0.1854, 0.1225, 0.9459], ["Hf", 0.7748, 0.2451, 0.8734], ["Hf", 0.1406, 0.1267, 0.5707], ["O", 0.407, 0.169, 0.734], ["O", 0.6239, 0.3572, 0.8973], ["O", 0.7391, 0.0681, 0.3619], ["Al", 0.0515, 0.0856, 0.8642], ["Al", 0.0035, 0.3222, 0.6951], ["O", 0.7265, 0.2617, 0.5055], ["Hf", 0.219, 0.7736, 0.1669], ["N", 0.5213, 0.586, 0.253], ["N", 0.5897, 0.2709, 0.1656], ["N", 0.2184, 0.8455, 0.5621], ["Hf", 0.6641, 0.9685, 0.7015], ["Al", 0.0108, 0.5237, 0.5441], ["O", 0.0862, 0.7259, 0.04], ["O", 0.8602, 0.3655, 0.9825], ["Al", 0.5817, 0.81, 0.8821], ["Al", 0.1308, 0.0735, 0.2494], ["Hf", 0.4858, 0.6201, 0.0752], ["Hf", 0.4807, 0.4216, 0.3208], ["O", 0.0111, 0.0825, 0.1503], ["Al", 0.5148, 0.8801, 0.1607], ["N", 0.0216, 0.9203, 0.8685], ["O", 0.3031, 0.0742, 0.5136], ["Hf", 0.256, 0.4207, 0.0765], ["Al", 0.2357, 0.6938, 0.6204], ["Al", 0.6033, 0.0108, 0.4303], ["O", 0.2627, 0.1116, 0.1752], ["Al", 0.6337, 0.7525, 0.4296], ["O", 0.251, 0.8869, 0.0118], ["N", 0.6795, 0.4316, 0.3508], ["O", 0.0495, 0.4335, 0.4127], ["O", 0.5087, 0.1458, 0.3737], ["N", 0.5294, 0.025, 0.5813], ["N", 0.8133, 0.0409, 0.6359], ["O", 0.2556, 0.7296, 0.3492], ["N", 0.4125, 0.1943, 0.9729], ["N", 0.8824, 0.5668, 0.1403], ["O", 0.7306, 0.7285, 0.3029], ["N", 0.8866, 0.2737, 0.2659], ["O", 0.3561, 0.3293, 0.2194], ["O", 0.0598, 0.7045, 0.2667], ["O", 0.7042, 0.8801, 0.4973], ["Hf", 0.4965, 0.6474, 0.6546], ["N", 0.9036, 0.1332, 0.9393], ["Hf", 0.1655, 0.5592, 0.3344], ["Hf", 0.101, 0.8224, 0.4194], ["Hf", 0.6747, 0.4336, 0.5324], ["O", 0.2695, 0.2931, 0.5808], ["O", 0.5226, 0.6492, 0.8679], ["Hf", 0.3544, 0.9424, 0.6454], ["Hf", 0.4371, 0.1924, 0.5499], ["O", 0.5684, 0.7936, 0.041], ["O", 0.6663, 0.6327, 0.5335], ["O", 0.6476, 0.1251, 0.8164], ["O", 0.494, 0.9471, 0.8291], ["O", 0.1086, 0.1643, 0.3805], ["O", 0.029, 0.9783, 0.5497], ["O", 0.4481, 0.0079, 0.1086], ["Al", 0.495, 0.1075, 0.8563], ["Al", 0.5246, 0.3214, 0.018], ["O", 0.8461, 0.2973, 0.7194], ["N", 0.0933, 0.2008, 0.7454], ["Hf", 0.9628, 0.2476, 0.1022], ["N", 0.4954, 0.3749, 0.5169], ["Al", 0.1376, 0.8093, 0.9206], ["O", 0.6256, 0.5147, 0.7085], ["Al", 0.6281, 0.5217, 0.873], ["Al", 0.8651, 0.9238, 0.5314], ["Hf", 0.0685, 0.861, 0.6969], ["Al", 0.194, 0.5317, 0.7771], ["N", 0.1033, 0.6483, 0.5066], ["O", 0.0681, 0.464, 0.684], ["O", 0.7275, 0.894, 0.8773], ["O", 0.2045, 0.0056, 0.7241], ["Al", 0.8323, 0.1904, 0.593], ["O", 0.1598, 0.9203, 0.2744], ["O", 0.6369, 0.7743, 0.7167], ["Hf", 0.8525, 0.9571, 0.9884], ["Hf", 0.2612, 0.2447, 0.8313], ["O", 0.4795, 0.7283, 0.4695]]}, "structure_after_r2scan": {"lattice_angstrom": [[11.234, -0.16, -0.012], [-0.16, 11.125, -0.038], [-0.012, -0.038, 11.051]], "sites_fractional": [["Al", 0.0026, 0.281, 0.3807], ["O", 0.8971, 0.7925, 0.6391], ["Hf", 0.7799, 0.6552, 0.6837], ["O", 0.7421, 0.0065, 0.1196], ["Hf", 0.7157, 0.5672, 0.2252], ["Al", 0.335, 0.4344, 0.5474], ["Al", 0.3007, 0.0477, 0.0301], ["N", 0.6536, 0.5464, 0.0475], ["O", 0.1068, 0.3446, 0.1451], ["N", 0.2236, 0.4096, 0.8854], ["O", 0.3875, 0.7767, 0.6967], ["Hf", 0.4403, 0.1652, 0.2038], ["Hf", 0.7127, 0.2462, 0.3048], ["O", 0.8538, 0.5209, 0.5823], ["O", 0.4041, 0.7724, 0.1939], ["N", 0.2603, 0.5832, 0.1457], ["N", 0.3201, 0.5535, 0.6611], ["Hf", 0.7861, 0.9108, 0.2651], ["O", 0.9751, 0.2464, 0.542], ["Al", 0.8151, 0.5191, 0.0031], ["O", 0.9204, 0.8801, 0.3863], ["N", 0.1499, 0.7073, 0.7786], ["Al", 0.9656, 0.7018, 0.14], ["Al", 0.4, 0.6702, 0.3411], ["N", 0.3278, 0.5106, 0.3976], ["O", 0.7902, 0.5813, 0.8527], ["O", 0.436, 0.4483, 0.0228], ["O", 0.8894, 0.8374, 0.1272], ["O", 0.5862, 0.9015, 0.3049], ["O", 0.1876, 0.1245, 0.9443], ["Hf", 0.7757, 0.2458, 0.874], ["Hf", 0.1436, 0.1252, 0.5694], ["O", 0.4138, 0.1669, 0.7314], ["O", 0.6247, 0.3576, 0.8945], ["O", 0.7426, 0.0691, 0.3649], ["Al", 0.0511, 0.0882, 0.8673], ["Al", 0.0049, 0.318, 0.6955], ["O", 0.722, 0.2626, 0.5092], ["Hf", 0.2209, 0.7729, 0.1656], ["N", 0.521, 0.5895, 0.2556], ["N", 0.5916, 0.2676, 0.1609], ["N", 0.2185, 0.8466, 0.561], ["Hf", 0.6649, 0.9669, 0.6998], ["Al", 0.0076, 0.5236, 0.546], ["O", 0.0853, 0.7257, 0.0401], ["O", 0.8576, 0.3666, 0.9881], ["Al", 0.5815, 0.8107, 0.8825], ["Al", 0.1311, 0.0726, 0.2462], ["Hf", 0.4825, 0.6208, 0.0757], ["Hf", 0.4778, 0.4246, 0.3207], ["O", 0.0102, 0.0852, 0.1498], ["Al", 0.5153, 0.8818, 0.1609], ["N", 0.0233, 0.9213, 0.8697], ["O", 0.3059, 0.0761, 0.5083], ["Hf", 0.2577, 0.4188, 0.0749], ["Al", 0.2368, 0.6959, 0.6212], ["Al", 0.6066, 0.0102, 0.4301], ["O", 0.2633, 0.1106, 0.1734], ["Al", 0.632, 0.7527, 0.429], ["O", 0.2516, 0.8887, 0.0106], ["N", 0.6746, 0.4302, 0.3496], ["O", 0.0472, 0.4312, 0.4154], ["O", 0.5167, 0.1469, 0.3714], ["N", 0.5312, 0.0246, 0.5791], ["N", 0.8156, 0.0411, 0.6377], ["O", 0.2559, 0.7289, 0.3483], ["N", 0.4131, 0.1904, 0.9706], ["N", 0.8785, 0.5686, 0.1428], ["O", 0.7304, 0.7316, 0.3035], ["N", 0.8839, 0.2734, 0.2675], ["O", 0.3579, 0.3261, 0.2184], ["O", 0.0626, 0.7005, 0.2651], ["O", 0.7047, 0.8799, 0.5005], ["Hf", 0.4927, 0.6476, 0.6539], ["N", 0.9047, 0.136, 0.9385], ["Hf", 0.163, 0.5569, 0.3363], ["Hf", 0.1004, 0.8213, 0.4183], ["Hf", 0.6721, 0.4342, 0.5322], ["O", 0.271, 0.2898, 0.5914], ["O", 0.5199, 0.6486, 0.8694], ["Hf", 0.3556, 0.9432, 0.6425], ["Hf", 0.4407, 0.1916, 0.5486], ["O", 0.5682, 0.7949, 0.0419], ["O", 0.6641, 0.6321, 0.531], ["O", 0.6487, 0.1248, 0.8156], ["O", 0.4958, 0.9453, 0.8285], ["O", 0.1086, 0.1637, 0.3792], ["O", 0.0308, 0.975, 0.5517], ["O", 0.4474, 0.0073, 0.1107], ["Al", 0.4972, 0.1054, 0.8548], ["Al", 0.5254, 0.32, 0.0153], ["O", 0.8485, 0.297, 0.7206], ["N", 0.0928, 0.1977, 0.7443], ["Hf", 0.9621, 0.2512, 0.1046], ["N", 0.4912, 0.3788, 0.5167], ["Al", 0.1368, 0.8104, 0.921], ["O", 0.6225, 0.5178, 0.7087], ["Al", 0.6251, 0.5229, 0.8743], ["Al", 0.8671, 0.9225, 0.5344], ["Hf", 0.0697, 0.8612, 0.6985], ["Al", 0.1929, 0.5312, 0.7774], ["N", 0.1042, 0.6462, 0.5049], ["O", 0.0662, 0.4626, 0.6846], ["O", 0.728, 0.8948, 0.8786], ["O", 0.2102, 0.0095, 0.7217], ["Al", 0.8298, 0.1908, 0.5916], ["O", 0.1586, 0.9199, 0.2734], ["O", 0.6348, 0.7739, 0.717], ["Hf", 0.8542, 0.9586, 0.99], ["Hf", 0.264, 0.2435, 0.8233], ["O", 0.4788, 0.7299, 0.4707]]}, "run_times": ["r²SCAN and HSE06 on the channel's crystal in our DFT code (8 atoms): 8 s on 16 vCPUs (Intel Xeon).", "melt, quench and vibrations of the glass with PET-MAD, 6 runs (111 atoms): 2,237 to 5,123 s each on 4 vCPUs (AMD EPYC).", "r²SCAN relaxation of the glass in our DFT code, 6 runs (111 atoms): 168 to 415 s each on 16 vCPUs (AMD EPYC, Intel Xeon).", "levels of the glass in our DFT code, once with HSE06 and twice with dielectric-dependent PBE0, 6 runs (111 atoms): 306 to 1,129 s each on 16 vCPUs (AMD EPYC, Intel Xeon).", "melt and quench of the insulator on the channel with PET-MAD, 10 runs (284 atoms): 829 to 1,702 s each on 16 vCPUs (AMD EPYC, Intel Xeon).", "r²SCAN relaxation of the stack in our DFT code, 10 runs (380 atoms): 217 to 517 s each on 16 vCPUs (Intel Xeon)."]}